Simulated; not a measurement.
{"material": "amorphous SiO₂/largely crystalline HfO₂ with an oxide layer of 75% C and 25% Lu", "family": "dipole layers between amorphous silica and largely crystalline hafnia", "design": {"dopant": "Lu", "codopant": "C", "share": 75}, "added_cations_1e14_per_cm2": {"C": 5.44, "Lu": 1.81}, "method": "Learned potentials made this structure. NEP89 quenched the two films, and PET-MAD relaxed them, and then, with every mass set to 25 u, melted the middle of the stack at 5000 K, held it at 3200 K for 4.5 ps, cooled it to 1400 K in 9 ps and then to 100 K, and relaxed it. r²SCAN at 500 eV (PAW, Γ point, dipole correction) then relaxed it for up to 12 steps, towards 0.12 eV/Å. Atoms tagged 0 stayed where the potentials put them, and those tagged 2 moved as one body. The undoped stacks' and crystalline oxides' values were calculated beforehand in the DFT code, with the same PAW files. A threshold shift is the vacuum step of a blank, which is the same stack with a layer of HfO₂, less this stack's. In trials with C alone, no chain of bonds joined the silica to the hafnia in 12 of 16 cells. The shift of such a cell is that of two separate faces with the oxide between them, and not of a bonded gate stack. About half of the carbon was free CO₂.", "check_against_measurements": "This method missed its check: for six elements, differences between mean shifts were 0.32 V off, where 0.25 was allowed and predicting no change gives 0.44. That supports a large change's direction, and not its size. The other quantities are unchecked. No measured shift was compared for C. No measured shift was compared for Lu.", "limits": "There is no silicon channel, gate metal or fixed charge, and the layer was put at the interface by hand. The potentials have no explicit long-range electrostatics. PET-MAD's energies favour large dipoles more than r²SCAN's do, so it probably exaggerates differences between layers. The slab's free faces can set its gap. The melt's height is fixed by an assumed volume for each oxide, which the added thickness mostly repeats.", "note": "This is one small glass. Its step scatters from glass to glass by 0.6 to 1.2 V, depending on the layer, so only the mean of many is a prediction. A state's shares are as the DFT code divides it among the atoms, and another division would give other shares.", "zero_of_the_shifts": "The blank only adds HfO₂ to HfO₂, which should shift nothing, yet its vacuum step lies 0.26 ± 0.05 V from that of the stack with no layer, for an unknown cause. So the zero of these shifts is unsure by about that much, and those from the blank were mostly more negative than the measured ones.", "threshold_shift_of_all_cells_V": {"mean": -0.466, "standard_error": 0.112, "cells": 119, "mean_from_the_stack_with_no_layer": -0.196}, "r2SCAN": {"vacuum_step_hafnia_less_silica_eV": -2.421, "slab_gap_eV": 2.589, "highest_filled_state_shares": {"O": 0.94, "Si": 0.01, "Hf": 0.0, "C": 0.03, "Lu": 0.02}, "lowest_empty_state_shares": {"O": 0.41, "Si": 0.0, "Hf": 0.59, "C": 0.0, "Lu": 0.0}, "threshold_shift_V": 1.155, "largest_force_left_eV_per_angstrom": 0.688, "dopants": {"C": {"effective_coordination_number": 2.43, "oxygen_bond_angstrom": 1.218, "share_of_its_oxygens_on_Si": 0.07, "share_of_its_oxygens_on_Hf": 0.33}, "Lu": {"effective_coordination_number": 4.78, "oxygen_bond_angstrom": 2.17, "share_of_its_oxygens_on_Si": 0.11, "share_of_its_oxygens_on_Hf": 0.67}}, "Si_O_Si_bridges": 46, "oxygens_on_one_Si": 4, "O_O_bonds": 0}, "structure_from_the_learned_potentials": {"cell_angstrom": [10.5, 10.5, 30.0], "elements": "O O Si O O O O O O Si Si O Si Si Si O O O Si O O O Si O O O Si Si O O Si O O O Si O Si O O Si O O O O O Si O Si O Si Si O O Si Si Si O O O O O Si O O O O Si Si O O O O Hf O O Hf Hf O O Hf O O O Hf O O O O O O O O O Hf O O O Hf Hf O O Hf O Hf O O Hf O Hf O Hf O O O Hf O Hf Hf O O O O O Hf Hf O Hf Hf Hf Hf O O O O O O Hf O O O O Hf O O O O O O C O O C C O O O C Lu C Lu C O O O O O O", "tags": "01111011100000101111101111100001011011100010001001100011011011101101010121122121111122211211222211222111122221212111122222112112111111221122222211111111111111111111111", "positions_angstrom": [[4.499, 5.243, 8.024], [2.09, 2.698, 9.592], [6.15, 3.891, 13.266], [6.898, 8.003, 13.034], [2.941, 8.235, 11.867], [5.368, 9.921, 7.854], [6.314, 5.412, 12.726], [9.805, 0.284, 9.849], [10.011, 5.838, 10.756], [0.792, 3.009, 8.674], [7.914, 2.068, 6.4], [8.447, 5.785, 8.533], [2.76, 0.124, 5.66], [0.438, 2.083, 5.889], [8.864, 6.577, 9.856], [2.792, 8.955, 5.246], [0.178, 4.304, 12.888], [0.397, 8.921, 11.295], [10.268, 5.78, 12.378], [7.553, 6.685, 10.814], [0.903, 6.858, 12.814], [0.823, 3.657, 5.505], [4.048, 8.366, 10.702], [6.032, 1.133, 9.874], [8.212, 9.361, 11.277], [8.156, 1.957, 11.14], [1.003, 2.915, 12.731], [3.788, 9.513, 8.047], [1.086, 4.467, 7.955], [6.609, 2.054, 5.395], [2.963, 7.455, 6.077], [4.463, 6.937, 10.051], [4.731, 3.863, 5.77], [1.362, 9.4, 13.649], [4.02, 5.492, 9.54], [4.02, 1.155, 5.241], [2.826, 3.767, 10.572], [3.108, 9.311, 15.957], [9.368, 8.065, 9.39], [8.201, 5.135, 7.076], [9.337, 1.757, 5.647], [6.716, 5.608, 6.507], [0.189, 1.875, 11.788], [8.079, 3.522, 7.104], [2.84, 0.066, 7.279], [6.01, 0.874, 8.269], [4.423, 4.066, 10.302], [5.057, 2.26, 5.927], [9.622, 5.495, 6.306], [9.631, 1.729, 10.586], [6.614, 1.554, 11.355], [3.342, 8.028, 7.554], [1.396, 0.926, 5.199], [5.08, 5.308, 6.494], [1.412, 8.357, 12.42], [7.392, 6.557, 12.433], [7.493, 1.018, 7.59], [6.334, 8.944, 18.834], [4.932, 3.819, 14.288], [1.676, 6.366, 6.094], [2.447, 5.292, 10.031], [6.773, 9.274, 12.008], [9.934, 2.92, 9.523], [4.261, 6.503, 5.696], [3.461, 9.431, 9.624], [8.848, 6.205, 13.051], [0.707, 5.04, 6.443], [9.587, 9.291, 10.442], [0.707, 1.94, 7.471], [2.43, 3.36, 12.064], [5.08, 1.998, 7.54], [6.486, 0.318, 12.418], [9.07, 4.699, 23.262], [5.263, 10.029, 21.213], [5.655, 1.913, 20.273], [3.819, 2.112, 24.367], [7.319, 2.113, 24.369], [6.847, 7.17, 16.327], [5.568, 6.062, 24.742], [1.772, 0.364, 14.907], [8.834, 10.301, 21.133], [9.416, 9.557, 17.728], [8.162, 7.198, 19.829], [8.363, 9.115, 19.46], [0.315, 8.836, 22.986], [9.072, 3.257, 24.791], [3.818, 8.835, 22.983], [5.503, 4.593, 21.178], [8.758, 9.846, 14.286], [3.823, 6.113, 22.784], [2.723, 1.646, 16.399], [8.998, 2.287, 15.179], [7.313, 8.834, 22.984], [9.063, 9.948, 23.269], [7.317, 6.115, 22.784], [9.064, 0.813, 24.741], [2.071, 4.81, 21.137], [0.891, 7.261, 20.758], [5.566, 9.951, 23.272], [7.323, 3.585, 22.975], [2.068, 3.254, 24.785], [0.357, 0.426, 20.657], [2.859, 7.495, 20.246], [5.49, 3.554, 18.883], [9.667, 2.242, 20.555], [0.319, 6.116, 22.782], [5.571, 4.701, 23.26], [5.567, 0.816, 24.748], [0.316, 7.358, 24.372], [2.347, 5.362, 15.914], [3.817, 7.359, 24.372], [10.487, 8.856, 20.056], [9.063, 8.503, 24.796], [0.297, 5.94, 19.605], [0.339, 3.998, 20.245], [7.621, 3.563, 13.967], [7.339, 5.642, 20.672], [0.317, 2.112, 24.366], [2.066, 6.059, 24.738], [3.821, 3.583, 22.974], [2.067, 0.813, 24.739], [0.315, 0.864, 22.782], [5.209, 10.119, 16.101], [7.701, 1.77, 20.661], [7.313, 7.359, 24.373], [9.115, 4.82, 21.228], [4.693, 8.679, 19.964], [2.066, 9.946, 23.267], [2.01, 2.141, 18.166], [3.892, 5.712, 20.572], [9.438, 7.877, 15.292], [1.705, 1.927, 20.328], [2.155, 10.117, 21.202], [6.786, 5.0, 17.131], [3.825, 0.864, 22.784], [2.067, 8.502, 24.794], [3.745, 1.138, 20.638], [6.844, 1.72, 15.006], [7.314, 0.865, 22.785], [0.319, 3.584, 22.972], [5.564, 8.506, 24.801], [2.071, 4.698, 23.26], [9.067, 6.061, 24.74], [5.57, 3.259, 24.787], [7.378, 3.768, 19.663], [5.548, 2.399, 17.32], [5.908, 2.802, 12.071], [1.385, 2.057, 14.028], [1.719, 6.189, 16.432], [7.712, 0.67, 19.047], [5.528, 7.034, 20.658], [10.402, 10.306, 17.473], [6.812, 6.088, 16.715], [0.496, 0.51, 18.432], [4.456, 5.245, 18.768], [3.932, 10.454, 19.007], [4.081, 9.964, 15.53], [4.785, 2.105, 15.338], [7.874, 2.467, 14.769], [5.849, 0.394, 18.0], [9.093, 8.857, 14.786], [3.617, 2.72, 19.196], [5.472, 8.935, 11.136], [3.863, 0.225, 14.447], [0.336, 10.42, 16.305], [0.774, 3.588, 18.36], [1.103, 7.017, 16.959]]}, "structure_after_r2SCAN": {"cell_angstrom": [10.5, 10.5, 30.0], "elements": "O O Si O O O O O O Si Si O Si Si Si O O O Si O O O Si O O O Si Si O O Si O O O Si O Si O O Si O O O O O Si O Si O Si Si O O Si Si Si O O O O O Si O O O O Si Si O O O O Hf O O Hf Hf O O Hf O O O Hf O O O O O O O O O Hf O O O Hf Hf O O Hf O Hf O O Hf O Hf O Hf O O O Hf O Hf Hf O O O O O Hf Hf O Hf Hf Hf Hf O O O O O O Hf O O O O Hf O O O O O O C O O C C O O O C Lu C Lu C O O O O O O", "tags": "01111011100000101111101111100001011011100010001001100011011011101101010121122121111122211211222211222111122221212111122222112112111111221122222211111111111111111111111", "positions_angstrom": [[4.499, 5.243, 8.024], [2.099, 2.683, 9.581], [6.236, 3.734, 13.35], [6.867, 7.912, 13.039], [3.032, 8.265, 11.916], [5.368, 9.921, 7.854], [6.483, 5.259, 12.865], [9.806, 0.261, 9.906], [10.056, 5.834, 10.773], [0.792, 3.009, 8.674], [7.914, 2.068, 6.4], [8.447, 5.785, 8.533], [2.76, 0.124, 5.66], [0.438, 2.083, 5.889], [8.88, 6.542, 9.875], [2.792, 8.955, 5.246], [0.261, 4.32, 12.905], [0.516, 8.913, 11.255], [10.345, 5.797, 12.388], [7.582, 6.581, 10.861], [0.968, 6.884, 12.837], [0.823, 3.657, 5.505], [4.104, 8.364, 10.704], [6.035, 1.102, 9.885], [8.33, 9.267, 11.421], [8.156, 1.941, 11.147], [1.045, 2.9, 12.76], [3.788, 9.513, 8.047], [1.086, 4.467, 7.955], [6.609, 2.054, 5.395], [2.963, 7.455, 6.077], [4.469, 6.912, 10.077], [4.731, 3.863, 5.77], [1.392, 9.442, 13.646], [4.028, 5.474, 9.544], [4.02, 1.155, 5.241], [2.849, 3.733, 10.567], [3.006, 9.251, 15.961], [9.365, 8.044, 9.439], [8.201, 5.135, 7.076], [9.337, 1.757, 5.647], [6.716, 5.608, 6.507], [0.184, 1.871, 11.851], [8.079, 3.522, 7.104], [2.84, 0.066, 7.279], [6.01, 0.874, 8.269], [4.444, 4.05, 10.306], [5.057, 2.26, 5.927], [9.622, 5.495, 6.306], [9.646, 1.714, 10.625], [6.626, 1.495, 11.366], [3.342, 8.028, 7.554], [1.396, 0.926, 5.199], [5.08, 5.308, 6.494], [1.488, 8.38, 12.428], [7.448, 6.483, 12.483], [7.493, 1.018, 7.59], [6.516, 8.672, 18.963], [5.056, 3.718, 14.425], [1.676, 6.366, 6.094], [2.459, 5.26, 10.043], [6.829, 9.196, 12.019], [9.96, 2.902, 9.562], [4.261, 6.503, 5.696], [3.487, 9.419, 9.633], [8.934, 6.22, 13.093], [0.707, 5.04, 6.443], [9.647, 9.256, 10.488], [0.707, 1.94, 7.471], [2.468, 3.299, 12.06], [5.08, 1.998, 7.54], [6.556, 0.247, 12.43], [9.226, 4.462, 23.51], [5.423, 9.758, 21.437], [5.763, 1.795, 20.743], [3.975, 1.875, 24.616], [7.475, 1.876, 24.618], [6.3, 6.626, 16.132], [5.724, 5.824, 24.991], [1.704, 0.346, 14.973], [8.974, 10.067, 21.369], [9.531, 9.366, 17.944], [8.338, 7.012, 20.157], [8.518, 8.898, 19.698], [0.471, 8.598, 23.234], [9.228, 3.019, 25.04], [3.974, 8.597, 23.231], [5.665, 4.4, 21.449], [9.06, 8.824, 14.72], [3.979, 5.876, 23.032], [2.68, 1.495, 16.567], [8.99, 1.81, 15.127], [7.469, 8.596, 23.233], [9.219, 9.71, 23.517], [7.473, 5.877, 23.032], [9.22, 0.576, 24.99], [2.249, 4.563, 21.389], [1.072, 7.085, 20.998], [5.722, 9.714, 23.52], [7.479, 3.347, 23.224], [2.224, 3.017, 25.034], [0.504, 0.211, 20.889], [3.042, 7.278, 20.464], [5.612, 3.248, 19.171], [9.792, 2.013, 20.818], [0.475, 5.878, 23.031], [5.727, 4.464, 23.509], [5.724, 0.579, 24.996], [0.472, 7.121, 24.62], [3.162, 4.283, 16.551], [3.973, 7.122, 24.62], [10.648, 8.651, 20.264], [9.219, 8.265, 25.045], [0.46, 5.741, 19.899], [0.49, 3.77, 20.52], [7.676, 3.236, 14.027], [7.495, 5.412, 20.908], [0.473, 1.874, 24.614], [2.223, 5.822, 24.987], [3.977, 3.346, 23.222], [2.223, 0.575, 24.987], [0.471, 0.627, 23.031], [5.162, 9.873, 16.136], [7.816, 1.524, 20.915], [7.47, 7.121, 24.621], [9.261, 4.586, 21.482], [4.895, 8.45, 20.124], [2.223, 9.709, 23.515], [2.11, 1.93, 18.378], [4.058, 5.506, 20.833], [9.586, 6.972, 16.01], [1.833, 1.701, 20.575], [2.299, 9.88, 21.444], [6.825, 4.659, 17.255], [3.981, 0.627, 23.033], [2.223, 8.264, 25.043], [3.916, 0.88, 20.853], [6.773, 1.542, 15.221], [7.47, 0.627, 23.034], [0.475, 3.347, 23.22], [5.72, 8.268, 25.049], [2.227, 4.461, 23.509], [9.223, 5.824, 24.989], [5.726, 3.021, 25.035], [7.518, 3.538, 19.888], [5.609, 2.107, 17.584], [5.9, 2.72, 12.117], [1.425, 2.074, 14.095], [2.729, 5.284, 16.956], [7.744, 0.435, 19.305], [5.7, 6.813, 20.875], [10.491, 10.149, 17.658], [6.555, 5.643, 16.681], [0.603, 0.326, 18.635], [4.615, 4.961, 19.044], [4.194, 10.241, 19.186], [4.016, 9.877, 15.576], [4.734, 2.089, 15.578], [7.861, 2.137, 14.83], [6.047, 0.052, 17.937], [9.325, 7.892, 15.35], [3.742, 2.428, 19.42], [5.564, 8.908, 11.075], [3.835, 0.252, 14.58], [0.36, 10.308, 16.479], [0.9, 3.388, 18.634], [2.294, 6.266, 17.359]]}, "run_times": ["melt and quench of 2 cells with the learned potential PET-MAD, 64 runs (167 atoms): 2,391 to 5,762 s each on 4 vCPUs (AMD EPYC, Intel Xeon).", "r²SCAN relaxation, 122 runs (167 atoms): 195 to 1,183 s each on 16 vCPUs (AMD EPYC, Intel Xeon).", "HSE06 single point, 4 runs (167 atoms): 502 to 599 s each on 16 vCPUs (AMD EPYC).", "r²SCAN relaxation (167 atoms): 534 s on 16 vCPUs (AMD EPYC)."]}